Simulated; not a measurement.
{"material": "amorphous SiO₂/largely crystalline HfO₂ with an oxide layer of 50% Ca and 50% Dy", "family": "dipole layers between amorphous silica and largely crystalline hafnia", "design": {"dopant": "Ca", "codopant": "Dy", "share": 50}, "added_cations_1e14_per_cm2": {"Ca": 3.63, "Dy": 3.63}, "method": "Learned potentials made this structure. NEP89 quenched the two films, and PET-MAD relaxed them, and then, with every mass set to 25 u, melted the middle of the stack at 5000 K, held it at 3200 K for 4.5 ps, cooled it to 1400 K in 9 ps and then to 100 K, and relaxed it. r²SCAN in our DFT code at 500 eV (PAW, Γ point, dipole correction) then relaxed it for up to 12 steps, towards 0.12 eV/Å. Atoms tagged 0 stayed where the potentials put them, and those tagged 2 moved as one body. The undoped stacks' and crystalline oxides' values were calculated beforehand in our DFT code, with the same PAW files. A threshold shift is the vacuum step of a blank, which is the same stack with a layer of HfO₂, less this stack's. The learned potential is poor for open 4f shells, so it melted Y in place of Dy, and only the DFT relaxation tells the two apart. There Dy is trivalent, with its 4f electrons held in the core, so their levels are left out of the gap.", "check_against_measurements": "This method missed its check: for six elements, differences between mean shifts were 0.32 V off, where 0.25 was allowed and predicting no change gives 0.44. That supports a large change's direction, and not its size. The other quantities are unchecked. No measured shift was compared for Ca. Measured with Dy alone, in other stacks: about −0.25 V from a 1 nm cap, of which an unknown share reached the interface (Van Elshocht et al., Journal of Vacuum Science and Technology B 27, 209, 2009).", "limits": "There is no silicon channel, gate metal or fixed charge, and the layer was put at the interface by hand. The potentials have no explicit long-range electrostatics. PET-MAD's energies favour large dipoles more than r²SCAN's do, so it probably exaggerates differences between layers. The slab's free faces can set its gap. The melt's height is fixed by an assumed volume for each oxide, which the added thickness mostly repeats.", "note": "This is one small glass. Its step scatters from glass to glass by 0.6 to 1.2 V, depending on the layer, so only the mean of many is a prediction. A state's shares are as our DFT code divides it among the atoms, and another division would give other shares.", "caution": "Some of these results are doubtful; see the notes after them.", "zero_of_the_shifts": "The blank only adds HfO₂ to HfO₂, which should shift nothing, yet its vacuum step lies 0.26 ± 0.05 V from that of the stack with no layer, for an unknown cause. So the zero of these shifts is unsure by about that much, and those from the blank were mostly more negative than the measured ones.", "threshold_shift_of_all_cells_V": {"mean": -0.68, "standard_error": 0.082, "cells": 128, "mean_from_the_stack_with_no_layer": -0.415}, "r2SCAN": {"vacuum_step_hafnia_less_silica_eV": -0.678, "slab_gap_eV": 4.39, "highest_filled_state_shares": {"O": 0.95, "Si": 0.0, "Hf": 0.03, "Ca": 0.01, "Dy": 0.02}, "lowest_empty_state_shares": {"O": 0.4, "Si": 0.0, "Hf": 0.6, "Ca": 0.0, "Dy": 0.0}, "threshold_shift_V": -0.75, "largest_force_left_eV_per_angstrom": 0.083, "dopants": {"Ca": {"effective_coordination_number": 4.99, "oxygen_bond_angstrom": 2.335, "share_of_its_oxygens_on_Si": 0.5, "share_of_its_oxygens_on_Hf": 0.5}, "Dy": {"effective_coordination_number": 5.46, "oxygen_bond_angstrom": 2.258, "share_of_its_oxygens_on_Si": 0.45, "share_of_its_oxygens_on_Hf": 0.6}}, "Si_O_Si_bridges": 43, "oxygens_on_one_Si": 10, "O_O_bonds": 0}, "structure_from_the_learned_potentials": {"cell_angstrom": [10.5, 10.5, 29.0], "elements": "O Si Si Si O O O Si O O O Si Si O Si O Si Si Si O Si O O Si O O O Si Si O O O O O Si O O Si O O Si O O O O Si O O Si O O O O Si O Si O O O Si Si O O Si O O O O O O O O O O O O O O O Hf O O O Hf O O O Hf O O Hf O Hf O O O O Hf O O O Hf O O Hf O O Hf Hf Hf O O O Hf O Hf O O O O O Hf Hf Hf Hf O O O Hf Hf O O Hf O O O Hf Hf Hf O Hf O O O O Ca O Ca Dy O O Dy Ca O Dy O O O Dy O Ca O", "tags": "001111000001101110010001101001100011101001111100110101001111100011011110122121111112121212212111211222211221211221212212121221111222122211212221111111111111111111", "positions_angstrom": [[3.377, 3.662, 6.011], [4.443, 4.417, 6.995], [7.37, 6.832, 9.03], [3.306, 10.012, 12.29], [7.648, 9.241, 11.711], [2.517, 8.636, 11.937], [4.053, 10.207, 8.459], [3.452, 9.07, 7.456], [10.32, 10.194, 5.824], [0.429, 7.787, 7.107], [9.6, 4.135, 7.322], [5.113, 0.111, 14.76], [4.966, 0.204, 9.704], [0.727, 4.237, 5.367], [6.366, 3.886, 13.674], [4.431, 10.217, 11.155], [0.946, 8.3, 11.53], [1.226, 7.245, 8.456], [0.24, 4.218, 8.441], [2.622, 3.264, 13.631], [5.361, 7.169, 6.939], [0.87, 9.965, 8.279], [9.397, 2.346, 5.333], [7.862, 9.562, 10.111], [0.918, 1.214, 10.036], [4.699, 8.564, 6.552], [8.22, 3.455, 11.075], [9.644, 3.925, 5.735], [10.428, 0.563, 8.954], [0.208, 9.789, 11.749], [9.072, 0.075, 9.718], [4.219, 6.012, 6.872], [7.773, 5.666, 7.966], [6.551, 6.678, 5.947], [0.78, 0.816, 11.598], [5.838, 4.204, 10.308], [10.434, 3.781, 9.973], [0.819, 9.331, 6.779], [6.29, 7.853, 13.78], [2.749, 7.837, 8.294], [1.814, 3.294, 6.213], [8.214, 8.194, 9.287], [2.238, 0.755, 12.298], [4.834, 1.641, 15.142], [5.217, 3.148, 12.788], [3.728, 3.823, 12.607], [6.019, 4.172, 6.602], [0.948, 5.666, 8.552], [7.136, 4.653, 11.082], [4.97, 1.804, 9.673], [9.992, 1.498, 7.701], [0.381, 7.249, 12.592], [1.41, 1.772, 5.803], [4.545, 3.33, 9.905], [2.364, 9.515, 6.328], [7.235, 5.285, 6.457], [5.215, 9.821, 16.177], [3.39, 3.491, 11.027], [0.798, 7.803, 9.969], [9.81, 3.463, 11.452], [7.264, 9.096, 13.307], [4.112, 3.984, 8.519], [5.928, 7.349, 8.467], [10.37, 1.303, 6.119], [7.58, 6.091, 10.471], [10.3, 2.015, 12.146], [1.483, 3.366, 7.811], [6.958, 5.067, 12.657], [6.485, 10.182, 9.548], [10.072, 4.496, 12.671], [3.73, 5.435, 12.866], [8.346, 4.826, 5.34], [3.959, 9.941, 13.774], [3.407, 5.377, 21.849], [10.406, 0.126, 21.846], [6.803, 9.502, 18.136], [6.906, 7.904, 21.659], [3.642, 4.105, 17.238], [10.324, 1.338, 18.186], [3.528, 7.882, 19.578], [5.204, 9.122, 19.871], [1.723, 1.405, 19.965], [3.225, 6.466, 18.213], [10.407, 3.903, 23.235], [3.187, 9.493, 18.444], [8.655, 2.609, 23.606], [8.573, 1.597, 20.043], [1.657, 1.24, 22.129], [8.827, 3.32, 16.72], [5.156, 7.862, 23.614], [3.407, 3.902, 23.231], [6.798, 1.552, 18.136], [5.158, 1.239, 22.129], [0.076, 6.124, 17.933], [1.627, 7.184, 20.086], [8.817, 9.214, 19.62], [3.405, 2.65, 21.645], [8.526, 0.259, 18.332], [4.987, 1.38, 19.995], [1.66, 5.049, 23.665], [3.407, 0.124, 21.843], [8.657, 6.495, 22.146], [1.656, 2.609, 23.599], [5.057, 3.925, 19.583], [1.867, 5.347, 17.123], [8.657, 10.306, 23.663], [10.408, 5.379, 21.853], [7.077, 8.01, 19.535], [10.406, 9.159, 23.241], [1.605, 0.266, 18.046], [5.323, 6.639, 19.78], [5.157, 2.608, 23.601], [10.399, 2.654, 21.648], [8.735, 5.244, 17.405], [5.157, 5.048, 23.664], [10.308, 7.686, 19.378], [10.398, 7.906, 21.66], [8.654, 7.863, 23.621], [8.602, 8.705, 14.161], [6.905, 2.652, 21.646], [5.476, 6.832, 16.607], [8.656, 1.242, 22.131], [6.997, 3.059, 19.51], [5.159, 6.491, 22.142], [6.908, 3.901, 23.234], [8.641, 6.692, 20.093], [0.467, 9.087, 17.997], [8.858, 4.041, 19.305], [5.041, 0.048, 18.45], [3.407, 9.157, 23.238], [6.909, 5.377, 21.851], [1.658, 10.304, 23.66], [10.422, 2.798, 19.553], [5.156, 10.304, 23.66], [1.654, 7.863, 23.613], [8.659, 5.05, 23.667], [5.027, 5.462, 18.009], [3.373, 2.811, 19.42], [6.907, 9.157, 23.24], [1.586, 3.849, 18.982], [1.657, 6.492, 22.143], [6.908, 0.124, 21.846], [3.404, 7.902, 21.657], [7.876, 7.133, 17.745], [7.588, 2.963, 14.141], [6.648, 2.746, 16.219], [6.541, 10.425, 13.937], [10.459, 9.425, 15.564], [4.607, 6.531, 14.621], [6.798, 4.455, 17.859], [2.486, 6.366, 15.499], [2.831, 2.416, 15.696], [8.818, 6.516, 13.282], [1.139, 3.937, 15.842], [9.655, 3.492, 14.84], [8.665, 10.167, 16.465], [5.684, 4.605, 14.941], [3.436, 1.494, 17.863], [7.088, 8.476, 16.168], [9.106, 5.59, 15.378], [1.552, 5.485, 13.631], [1.538, 0.591, 16.083]]}, "structure_after_r2SCAN": {"cell_angstrom": [10.5, 10.5, 29.0], "elements": "O Si Si Si O O O Si O O O Si Si O Si O Si Si Si O Si O O Si O O O Si Si O O O O O Si O O Si O O Si O O O O Si O O Si O O O O Si O Si O O O Si Si O O Si O O O O O O O O O O O O O O O Hf O O O Hf O O O Hf O O Hf O Hf O O O O Hf O O O Hf O O Hf O O Hf Hf Hf O O O Hf O Hf O O O O O Hf Hf Hf Hf O O O Hf Hf O O Hf O O O Hf Hf Hf O Hf O O O O Ca O Ca Dy O O Dy Ca O Dy O O O Dy O Ca O", "tags": "001111000001101110010001101001100011101001111100110101001111100011011110122121111112121212212111211222211221211221212212121221111222122211212221111111111111111111", "positions_angstrom": [[3.377, 3.662, 6.011], [4.443, 4.417, 6.995], [7.386, 6.85, 8.999], [3.323, 10.015, 12.21], [7.644, 9.186, 11.58], [2.539, 8.649, 11.824], [4.053, 10.207, 8.459], [3.452, 9.07, 7.456], [10.32, 10.194, 5.824], [0.429, 7.787, 7.107], [9.6, 4.135, 7.322], [5.144, 0.114, 14.61], [5.008, 0.22, 9.656], [0.727, 4.237, 5.367], [6.369, 3.878, 13.563], [4.471, 10.261, 11.11], [0.956, 8.308, 11.503], [1.226, 7.245, 8.456], [0.24, 4.218, 8.441], [2.62, 3.242, 13.497], [5.361, 7.169, 6.939], [0.87, 9.965, 8.279], [9.397, 2.346, 5.333], [7.871, 9.552, 10.008], [0.923, 1.212, 10.029], [4.699, 8.564, 6.552], [8.216, 3.46, 11.002], [9.644, 3.925, 5.735], [10.428, 0.563, 8.954], [0.209, 9.79, 11.745], [9.073, 0.09, 9.704], [4.219, 6.012, 6.872], [7.773, 5.666, 7.966], [6.551, 6.678, 5.947], [0.781, 0.814, 11.587], [5.855, 4.249, 10.242], [10.448, 3.748, 9.954], [0.819, 9.331, 6.779], [6.272, 7.846, 13.633], [2.749, 7.837, 8.294], [1.814, 3.294, 6.213], [8.254, 8.206, 9.165], [2.248, 0.748, 12.263], [4.858, 1.647, 14.951], [5.235, 3.146, 12.658], [3.736, 3.803, 12.497], [6.019, 4.172, 6.602], [0.948, 5.666, 8.552], [7.155, 4.678, 11.017], [5.074, 1.816, 9.603], [9.992, 1.498, 7.701], [0.423, 7.272, 12.59], [1.41, 1.772, 5.803], [4.593, 3.317, 9.868], [2.364, 9.515, 6.328], [7.235, 5.285, 6.457], [5.263, 9.842, 16.027], [3.396, 3.427, 10.938], [0.769, 7.806, 9.954], [9.796, 3.444, 11.412], [7.259, 9.066, 13.165], [4.112, 3.984, 8.519], [5.928, 7.349, 8.467], [10.37, 1.303, 6.119], [7.617, 6.126, 10.44], [10.28, 2.003, 12.127], [1.483, 3.366, 7.811], [6.962, 5.084, 12.584], [6.5, 10.162, 9.438], [10.069, 4.502, 12.59], [3.729, 5.41, 12.734], [8.346, 4.826, 5.34], [3.976, 9.898, 13.684], [3.457, 5.375, 21.61], [10.456, 0.124, 21.607], [6.86, 9.495, 17.931], [6.956, 7.902, 21.42], [3.678, 4.061, 17.055], [10.374, 1.301, 17.967], [3.579, 7.865, 19.352], [5.253, 9.101, 19.646], [1.768, 1.391, 19.729], [3.266, 6.42, 18.029], [10.457, 3.901, 22.996], [3.226, 9.468, 18.228], [8.705, 2.607, 23.367], [8.62, 1.587, 19.805], [1.706, 1.238, 21.89], [8.851, 3.266, 16.596], [5.206, 7.86, 23.375], [3.457, 3.9, 22.992], [6.823, 1.536, 17.929], [5.208, 1.237, 21.89], [0.11, 6.103, 17.739], [1.676, 7.184, 19.851], [8.873, 9.208, 19.383], [3.455, 2.648, 21.406], [8.562, 0.252, 18.106], [5.021, 1.368, 19.764], [1.71, 5.047, 23.426], [3.456, 0.122, 21.604], [8.706, 6.493, 21.907], [1.706, 2.607, 23.36], [5.101, 3.909, 19.374], [1.894, 5.315, 16.979], [8.707, 10.304, 23.424], [10.457, 5.377, 21.614], [7.126, 7.998, 19.31], [10.456, 9.157, 23.002], [1.646, 0.237, 17.814], [5.379, 6.624, 19.554], [5.206, 2.606, 23.362], [10.449, 2.652, 21.408], [8.764, 5.232, 17.242], [5.207, 5.046, 23.425], [10.361, 7.685, 19.154], [10.448, 7.904, 21.421], [8.704, 7.861, 23.382], [8.593, 8.664, 14.014], [6.955, 2.65, 21.407], [5.491, 6.843, 16.434], [8.706, 1.24, 21.892], [7.045, 3.046, 19.3], [5.209, 6.489, 21.903], [6.958, 3.899, 22.995], [8.696, 6.682, 19.846], [0.524, 9.054, 17.746], [8.906, 4.035, 19.124], [5.076, 0.02, 18.228], [3.457, 9.155, 22.999], [6.958, 5.375, 21.612], [1.708, 10.302, 23.42], [10.464, 2.772, 19.32], [5.205, 10.302, 23.421], [1.704, 7.861, 23.374], [8.708, 5.048, 23.428], [5.061, 5.437, 17.808], [3.427, 2.787, 19.195], [6.957, 9.155, 23.001], [1.623, 3.833, 18.757], [1.707, 6.49, 21.904], [6.957, 0.122, 21.607], [3.454, 7.9, 21.418], [7.905, 7.117, 17.514], [7.598, 2.961, 14.01], [6.648, 2.739, 16.062], [6.56, 10.417, 13.772], [10.501, 9.398, 15.321], [4.612, 6.533, 14.467], [6.842, 4.444, 17.668], [2.529, 6.338, 15.351], [2.855, 2.41, 15.544], [8.84, 6.492, 13.191], [1.158, 3.927, 15.681], [9.686, 3.422, 14.722], [8.719, 10.151, 16.246], [5.664, 4.589, 14.821], [3.474, 1.463, 17.636], [7.113, 8.47, 15.98], [9.134, 5.518, 15.225], [1.558, 5.443, 13.546], [1.559, 0.592, 15.861]]}, "notes_on_the_results": {"known_limit": "Where our DFT code holds a lanthanide's 4f shell in the core, it uses pslibrary's PAW files with an added f projector. That projector was set by agreement with VASP, so a repeat in VASP isn't wholly independent. "}, "run_times": ["melt and quench of 2 cells with the learned potential PET-MAD, 64 runs (162 atoms): 2,986 to 5,353 s each on 4 vCPUs (AMD EPYC, Intel Xeon).", "r²SCAN relaxation in our DFT code, 128 runs (162 atoms): 137 to 1,012 s each on 16 vCPUs (AMD EPYC, Intel Xeon).", "HSE06 single point in our DFT code, 4 runs (162 atoms): 480 to 729 s each on 16 vCPUs (AMD EPYC)."]}